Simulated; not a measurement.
{"formula": "AgAuF5", "space_group": "C2/c", "property": "orbital make-up of the electronic states", "method": {"name": "r²SCAN+rVV10, with Löwdin's projections of the states", "program": "our DFT code", "known_error": "In our tests on 61 crystals, our DFT code and VASP agreed within 0.05 eV on a centre and 1 point on a share nine times in ten, but another choice of orbitals often changes a share by 10 to 60% of itself, and typically moves a centre by 0.1 eV, or by 0.3 for an early metal's d and 0.7 for a metal's p."}, "notes": ["Our DFT code projects the states on free atoms' orbitals, made orthogonal by Löwdin's method, and our own script averages over energy, so counts and shares are approximate.", "A shell's centre is the mean energy of the middle 80% of its filled states, over all its element's atoms, and its marks are the means around their 10% and 90% points. Its count includes its share of the bonds, so a formally empty shell has one too.", "What a shell has below the lowest energy that is counted, as in the 2s bands of N, O and F, is left out, so its count can be short.", "Energies are from the valence-band top, and states are counted down to −12 eV. A shell may have gaps between its marks, so its centre is a mean and needn't be a level. Weight in a distant band can pull a mark far out, and the centre too.", "The shares of the highest filled and the lowest empty state are means over any states that are degenerate with them. Those within 0.3 eV can differ, since a flatter band nearby can outweigh that state.", "The rest of the states lies in shells that aren't named, such as most elements' outer s, or in no orbital, as between the atoms. Most metals' empty p shells aren't projected on, so their neighbours' counts and shares take in part of that weight.", "These states are calculated without spin–orbit coupling, which would split Au 5d.", "The remaining notes are on the crystal's structure and ground state.", "Without a U, the gap in r²SCAN+rVV10 of a compound with moments on an open d shell can be several times too narrow.", "r²SCAN+rVV10 can choose the wrong magnetic order, or give one to a crystal that really has none."], "values": {"filled_shells": {"Ag 4d": {"electrons_per_atom": 9.3, "centre_eV": -2.22, "lower_mark_eV": -4.7, "upper_mark_eV": -0.6}, "Au 5d": {"electrons_per_atom": 8.6, "centre_eV": -3.08, "lower_mark_eV": -6.3, "upper_mark_eV": -0.6}, "F 2p": {"electrons_per_atom": 5.6, "centre_eV": -3.16, "lower_mark_eV": -5.9, "upper_mark_eV": -0.8}}, "shares_within_0.3_eV_of_the_valence_band_top_percent": {"F 2p": 50, "Ag 4d": 33, "Au 5d": 15, "the rest": 2}, "shares_within_0.3_eV_of_the_conduction_band_bottom_percent": {"Ag 4d": 53, "F 2p": 37, "Au 5d": 5, "the rest": 5}, "shares_of_the_highest_filled_state_percent": {"F 2p": 45, "Ag 4d": 35, "Au 5d": 17, "the rest": 2}, "shares_of_the_lowest_empty_state_percent": {"Ag 4d": 59, "F 2p": 35, "Au 5d": 3, "the rest": 4}}, "structure": {"cell": {"a": 6.434, "b": 7.357, "c": 7.851, "beta": 90.61}, "sites": [["Ag", "4a", 0, 0, 0], ["Au", "4e", 0, 0.4303, 0.25], ["F", "4e", 0, 0.9179, 0.25], ["F", "8f", 0.1362, 0.2423, 0.3814], ["F", "8f", 0.1432, 0.395, 0.8935]], "relaxed_in": "r²SCAN+rVV10", "starting_structure": "a calculated one from the Alexandria database"}, "ground_state": {"method": "r²SCAN+rVV10", "program": "our DFT code", "energy_above_hull_meV_per_atom": 37, "magnetic_order": "antiferromagnetic"}, "notes_on_the_results": {"notes": ["The remaining notes are on the crystal's structure and ground state.", "Another structure of this formula, one built by analogy with a form of CuAuF₅, in space group P-1, lies 30 meV per atom below the crystal."]}, "run_times": {"this_property": ["Our DFT code, r²SCAN+rVV10 single point with density of states (28 atoms, 80 k-points, 504-point k-mesh for the density of states, spin-polarised): 2.6 min on 16 vCPUs (Intel Xeon)."]}}